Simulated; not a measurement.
{"formula": "Ca2NiPt3Sb4", "space_group": "P-4m2", "property": "band gap", "method": {"name": "HSE06, without phonons or spin–orbit coupling, but for the values that name the coupling", "program": "dft", "known_error": "In our tests HSE06 closed several narrow gaps, of up to 0.3 eV, and an optical one of 0.75 eV. A zero can also be false where the real crystal has a lower symmetry."}, "values": {"band_gap_eV": 0.0, "band_gap_with_spin_orbit_eV": 0.0}, "structure": {"cell": {"a": 4.53, "c": 10.77}, "sites": [["Ca", "2g", 0, 0.5, 0.2299], ["Ni", "1a", 0, 0, 0], ["Pt", "1b", 0.5, 0.5, 0], ["Pt", "2g", 0, 0.5, 0.6342], ["Sb", "1c", 0.5, 0.5, 0.5], ["Sb", "1d", 0, 0, 0.5], ["Sb", "2g", 0, 0.5, 0.8754]], "relaxed_in": "r²SCAN", "starting_structure": "a calculated one from the Alexandria database"}, "ground_state": {"method": "r²SCAN", "program": "dft", "energy_above_hull_meV_per_atom": 112, "band_gap_eV": 0.0, "band_gap_with_spin_orbit_eV": 0.0, "magnetic_order": "none"}, "notes_on_the_results": {"notes": ["When HSE06 is made self-consistent with spin–orbit coupling, there is still no gap."]}, "run_times": {"this_property": ["HSE06 single point with band energies (10 atoms, 72 k-points, bands at 4 k-points): 24 s on 16 vCPUs (AMD EPYC).", "r²SCAN+SOC single point with band energies (10 atoms, 150 k-points, with a search for the band edges over many further k-points): 34 s on 16 vCPUs (Intel Xeon).", "HSE06+SOC single point with band energies (10 atoms, 72 k-points, bands at 3 k-points): 9.6 min on 32 vCPUs (Intel Xeon).", "Together these used 5.4 vCPU-hours."]}}